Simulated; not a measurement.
{"formula": "Sr3V0.5P1.5O8", "space_group": "R-3m", "property": "random alloy", "of": {"alloy": "Sr3(V1-xPx)2O8", "x": 0.75}, "method": {"name": "r²SCAN on a special quasirandom cell of 130 atoms, at 0 K and without the entropy of mixing; the gap is HSE06's without spin–orbit coupling, self-consistent on one k-point, plus what a dense mesh adds in the end members, and with degenerate band edges averaged", "program": "The DFT code, and icet 4.0 for the arrangement"}, "notes": ["In our tests two codes' mixing energies differed by up to 1.3 meV per atom, which here would be 0.05 eV in the interaction parameter.", "The distances are means over each shared site's 4 nearest atoms.", "Our list of phases has no other structure of this formula, so none was compared.", "Coordinates of k are in the reciprocal axes of the conventional cell."], "caution": "Some of these results are doubtful; see the notes after them.", "values": {"band_gap_eV": 5.47, "band_gap_with_spin_orbit_eV": 5.47, "gap_type": null, "bowing_at_this_x_eV": null, "end_members_gaps_in_this_structure_eV": {"Sr3V2O8": 5.29, "Sr3(PO4)2": 7.44}, "mixing_energy_meV_per_atom": 2.2, "interaction_parameter_eV_per_shared_site": 0.077, "formation_energy_eV_per_atom": -3.15, "density_g_per_cm3": 4.51, "volume_Å3_per_atom": 13.1, "volume_above_vegards_law_percent": 0.0, "mean_nearest_neighbour_distances_Å": {"V–O": 1.7, "P–O": 1.55}}, "structure": {"cell": {"a": 5.444, "c": 19.91}, "sites": [["Sr", "3a", 0, 0, 0], ["Sr", "6c", 0, 0, 0.2056], [{"V": 0.25, "P": 0.75}, "6c", 0, 0, 0.4065], ["O", "6c", 0, 0, 0.3276], ["O", "18h", 0.1585, 0.8415, 0.5665]], "relaxed_in": "r²SCAN", "starting_structure": "one between the relaxed Sr3V2O8 and Sr3(PO4)2, both begun in the structure of Sr3V2O8, which is a measured one from the Crystallography Open Database"}, "ground_state": {"method": "r²SCAN", "program": "dft", "energy_above_hull_meV_per_atom": 2}, "notes_on_the_results": {"notes": ["The conduction bottom has only 17% of its weight at zone-boundary point k = (0.5, 0, 0.5), unlike an end member's, so the gap counts as neither direct nor indirect. It may be narrower in a larger cell.", "The bowing has no value, since a band edge is unlike the end members'. Taken as they stand, the gaps would give 13.29 eV.", "That figure is of the gap from zone-boundary point k = (0, 0, 1.5) to zone-boundary point k = (0.5, 0, 0.5), which is 5.30 eV in Sr3V2O8 and 8.85 in Sr3(PO4)2.", "The structure is the supercell's average, in Sr3V2O8's symmetry, and the atoms lie up to 0.14 Å from its sites. A learned potential took the relaxation's first steps, and DFT finished it.", "The formation energy is relative to fcc Sr (ferromagnetic in r²SCAN, unlike the real metal; the moments lower it by about 8 meV per atom), black P (measured enthalpies start from red P or else from white P, which lies higher), bcc V and O₂ molecules."], "on_the_method": {"known_error": "In our tests on 35 oxides of early transition metals to which it gave over 4 eV, HSE06's gap was always wider than the measured one, mostly an edge of absorption, by 1.0 eV on average."}}, "run_times": {"this_property": ["r²SCAN single point, 6 runs (13 atoms): from 5 s (245 k-points) to 14 s (80 k-points) on 4 vCPUs, summing to 50 s.", "r²SCAN relaxation, 2 runs (13 atoms): 7 s (108 k-points, 5 steps) and 12 s (4×4×4 k-mesh, 7 steps) on 4 vCPUs (AMD EPYC).", "r²SCAN relaxation (130 atoms, 2×2×2 k-mesh, 4 steps): 64 s on 16 vCPUs (AMD EPYC).", "r²SCAN single point with band energies, 9 runs (13 atoms): from 5 s (4×4×4 k-mesh, bands at 11 k-points) to 9 s (108 k-points, bands at 15 k-points) on 4 vCPUs, summing to 56 s.", "r²SCAN single point with band energies (130 atoms, 1 k-point, bands at 8 k-points): 49 s on 16 vCPUs (AMD EPYC).", "The learned potential PET-MAD, first guess at the structure, which DFT may not use (13 atoms): 11 s on 4 vCPUs (AMD EPYC).", "The learned potential PET-MAD, relaxations of the shaken end members, with the choice of their supercell (130 atoms): 2.1 min on 4 vCPUs (AMD EPYC).", "HSE06 single point with band energies, 4 runs (13 atoms, bands at 4 k-points): from 10 s (36 k-points) to 27 s (10 k-points) on 16 vCPUs (AMD EPYC), summing to 70 s.", "icet and the learned potential PET-MAD, search for a special quasirandom structure, and its relaxation to start DFT from (130 atoms): 32 s on 4 vCPUs (AMD EPYC).", "r²SCAN+SOC single point with band energies, 2 runs (13 atoms, 10 k-points, bands at 4 k-points): 10 s each on 4 vCPUs (Intel Xeon).", "HSE06 single point with unfolded bands (130 atoms, 1 k-point, bands at 4 k-points): 45 min on 16 vCPUs (AMD EPYC).", "Together these used 13 vCPU-hours.", "Its runs, timed or not, include those on its pure end members."]}}